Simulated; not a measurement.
{"formula": "BiFeO3", "space_group": "R3m", "property": "core-level binding energy in X-ray photoemission", "of": {"line": "O 1s"}, "method": {"name": "r²SCAN+U (U = 2.5 eV on Fe) without the valence electrons' spin–orbit coupling, with a core electron taken out of one atom in a supercell of 80 atoms, and the valence electrons relaxed (ΔSCF)", "program": "dft", "known_error": "We have set no line with a U against a measurement. Without one, r²SCAN's own energies in crystals with a gap were usually too high, by up to 1.3 eV for a 1s line and 3.8 for others."}, "notes": ["The spins were started in the crystal's antiferromagnetic order.", "Counted from the valence band's top, an energy tells as much of that top as of the atom's charge, and a spectrum that is counted from the Fermi level would lie higher.", "The energies are the calculation's own, with no measured line to set their scale. In the supercell, the DFT code's search for a lower state of the electrons was off. Satellites, vibrations and surfaces are left out.", "The remaining notes are on the crystal's structure and ground state.", "A real form can lie above another if it is made at high pressure or temperature. DFT can also misrank two forms, as r²SCAN puts rutile above anatase, and hcp Co above bcc.", "In our tests on oxides, the gap in r²SCAN with a U missed measured ones by 0.5 eV on average, and was about as often too wide as too narrow.", "r²SCAN+U can choose the wrong magnetic order, or give one to a crystal that really has none."], "values": {"binding_energy_from_the_valence_band_top_eV": 527.86, "counted_from": "the valence band's top"}, "structure": {"cell": {"a": 5.625, "c": 7.113}, "sites": [["Bi", "3a", 0, 0, 0], ["Fe", "3a", 0, 0, 0.4245], ["O", "9b", 0.1575, 0.8425, 0.2181]], "relaxed_in": "r²SCAN+U (U = 2.5 eV on Fe)", "starting_structure": "a calculated one from the Materials Project"}, "ground_state": {"method": "r²SCAN+U", "program": "dft", "energy_above_hull_meV_per_atom": 23, "magnetic_order": "antiferromagnetic"}, "notes_on_the_results": {"notes": ["The same calculation in plain r²SCAN gives 528.30 eV.", "The hole leaves the supercell charged. The DFT code adds 0.28 eV for its periodic images, with the electrons' permittivity of 6.8 to 7.7 that it gives in PBEsol+U.", "The remaining notes are on the crystal's structure and ground state.", "Another structure of this formula, a measured one (COD 2102909) in space group R3c, lies 20 meV per atom below the crystal."]}, "run_times": {"this_property": ["r²SCAN+U single point (10 atoms, 32 k-points, spin-polarised): 7 s on 4 vCPUs (AMD EPYC).", "PBEsol+U DFPT permittivity and Born charges with their ground state (10 atoms, 5×5×5 k-mesh, 6×6×6 k-mesh for the field's response in a reduced basis, spin-polarised): 2.4 min on 16 vCPUs (AMD EPYC).", "pydefect, image-charge correction: 3 s on 4 vCPUs (Intel Xeon).", "r²SCAN+U ΔSCF core-level binding energy from a ground state and a core-hole run (80 atoms, 4 k-points, spin-polarised): 2.0 min on 16 vCPUs (AMD EPYC).", "r²SCAN single point (10 atoms, 32 k-points, spin-polarised): 5 s on 4 vCPUs (AMD EPYC).", "r²SCAN ΔSCF core-level binding energy from a ground state and a core-hole run (80 atoms, 4 k-points, spin-polarised): 92 s on 16 vCPUs (AMD EPYC).", "Together these used 95 vCPU-minutes."]}}